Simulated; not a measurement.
{"fragment": "N2H4", "formula": "H4N2", "covered_by": "(EtCp)*, 2 in the cell, or 1.3 a nm²", "abbreviations": {"EtCp": "ethylcyclopentadienyl, C7H9"}, "face": "Ru(0001)", "about": "Part of a network of reactions for the thermal atomic layer deposition of Ru on itself. The slab was cut from the crystal at rev-vdW-DF2's lattice (a = 2.711, c = 4.276 Å), and is 6.4 Å thick, with its lowest 50% of atoms held. In rev-vdW-DF2's tests of this slab with Cl, CO and an adatom, a finer k-mesh than the energies' moved an energy of adsorption by up to 0.01 eV (0.5%), a wider cell (where the site was the same) by 0.01 eV (0.6%), and more held layers by 0.07 eV (3.3%), where the percentages are of those energies' mean size.", "method": "Plane-wave PAW DFT in our DFT code. rev-vdW-DF2 made the structures and vibrations, from starts that learned potentials proposed, and r²SCAN+rVV10, optB88-vdW and RPBE are single points on those structures. optB88-vdW is close kin to rev-vdW-DF2, so their agreement shows little. RPBE has no dispersion, so it binds large fragments too weakly, to the slab and to each other. A star marks what is adsorbed. Energies are electronic, with no zero-point energy unless they say so. PET-MAD ran with D3 dispersion. The slab is Ru100, with its lowest 50 atoms held, in a cell of 1.59 nm² by 25 Å, with a dipole correction. Its k-mesh is 2×2 shifted for structures and 3×3 shifted for energies, which are extrapolated from a Gaussian smearing of 0.2 eV. Each energy had a search for lower electronic states. rev-vdW-DF2's also tested for a magnet, and the other methods have spin only where it found one. In a bond or a structure the slab's atoms are marked (s) and the layer's (l), and z is from the slab's highest atom under the layer alone. Atoms count as bonded within 1.22 times the sum of their covalent radii plus 0.1 Å, and hollows of different stacking aren't told apart. Wavenumbers are with the slab held still, so by the reduced mass the stretch of a bond to one of its atoms is too low, by up to about half where that atom is much the lighter. The layer is held still too, so the stretch of a heavy atom's bond to one of its light atoms can be several times too low. The layer's copies are spectators, and whatever the equation names is added to them. Every structure has that same count, which stay whole on the slab but are arranged anew, and its energy is taken against the layer alone, as its own search arranged it, which needn't be the lowest way. What is added can squeeze the spectators into the rest of a small cell, which can cost more than on a wide face at this coverage. Only a metal atom that is added, bare or in a complex, may bond to spectators, and not if one of its ligands is their like. Any other bond to one counts as another species, and so as another step. Whether such a layer would form, or last at a process's temperature, isn't tested here.", "the_layer_alone_in_rev-vdW-DF2": {"copies_by_their_bonds": {"C to 1 Ru (×5)": 2}}, "known_errors": ["Against 9 binding energies of H, O and small molecules on Ru, Rh and Ir, derived from measurements, the mean absolute error was 0.33 eV (29% of the mean size) in rev-vdW-DF2, 0.49 (43%) in r²SCAN+rVV10, 0.33 (29%) in optB88-vdW and 0.29 (25%) in RPBE. In rev-vdW-DF2, all of them were too strong. RPBE's error is mostly that of NH₃ and two alkanes, which it binds too weakly or not at all. In rev-vdW-DF2, 7 differences between them of over 0.2 eV (0.61 on average) were 25% off, and 100% had the right sign. So rev-vdW-DF2 missed our pass mark (0.2 eV and 25%, with differences under 50% off and 85% right in sign). Trends between faces are barely tested. No measured case had a halogen, a precursor or a large ligand, or was on Mo or a compound.", "That check is of clean faces. Among spectators only two values were checked, water's binding among O on Ru and CO's barrier to burning among O on Rh (with 0.44 of a layer, against the measured 0.5), and the mean absolute error was 0.18 eV (20% of the mean size) in rev-vdW-DF2, 0.33 (37%) in r²SCAN+rVV10, 0.18 (21%) in optB88-vdW and 0.27 (30%) in RPBE. These are too few for a pass.", "A lower arrangement may exist. A fragment that is no step's reactant has seldom had such a start.", "Of 161 random states and tops on covered faces, a search twice as long from another seed found one lower by over 0.1 eV for 29 (18%), by 1.12 eV at most, and only a higher one for 25. It found one for 1 of the 2 that had none.", "In 14 random cases with no spin in the narrower cells, VASP's r²SCAN+rVV10 gave the saddles' heights over their two ends within 0.008 eV of this program's on average (1.0% of their mean size), and 0.04 eV at worst."], "search": "The learned potential PET-MAD relaxed 73 starts, and then 32 changes to the lowest. Another learned potential relaxed the lowest again. DFT relaxed 4 of the proposed structures.", "reaction": "N2H4(g) → N2H4*", "its_energy_eV": {"covered": {"rev-vdW-DF2": -1.46, "r²SCAN+rVV10": -1.62, "optB88-vdW": -1.41, "RPBE": -0.51, "range": "1.11 eV, 89% of their mean size (0.21 eV without RPBE)", "signs": "agree"}, "clean": {"rev-vdW-DF2": -1.74, "r²SCAN+rVV10": -1.91, "optB88-vdW": -1.68, "RPBE": -0.78}}, "rise_from_the_clean_face_eV": {"rev-vdW-DF2": 0.27, "r²SCAN+rVV10": 0.29, "optB88-vdW": 0.26, "RPBE": 0.27, "range": "0.03 eV, 11% of their mean size (0.03 eV without RPBE)", "signs": "agree"}, "in_rev-vdW-DF2": {"bonded": "N to 1 Ru (×2)", "bonded_on_the_clean_face": "N to 1 Ru (×2)", "bonds_to_the_slab_Å": {"N1–Ru(s)": [2.19], "N4–Ru(s)": [2.19]}, "own_bonds_Å": {"N1–H2": 1.03, "N1–H3": 1.03, "N1–N4": 1.48, "N4–H5": 1.03, "N4–H6": 1.03}, "bader_charge_e": 0.13, "bader_charges_e": {"N1": -0.69, "H2": 0.38, "H3": 0.38, "N4": -0.69, "H5": 0.38, "H6": 0.38}, "work_function_eV": {"the_layer_alone": 4.08, "with_it": 3.5}, "wavenumbers_cm-1": "118 119 177 318 407 481 485 831 1024 1037 1113 1322 1518 1527 3239 3247 3344 3348", "to_the_nearest_spectators_Å": ["H2–H(l) 3.46", "H5–H(l) 3.54"], "structure_Å": "N1 0.00 0.00 2.04; H2 -0.76 -0.64 2.31; H3 0.79 -0.08 2.69; N4 -0.55 1.37 2.04; H5 0.20 2.01 2.32; H6 -1.34 1.44 2.70; Ru(s) 0.39 -0.48 -0.07; Ru(s) -0.96 1.85 -0.06; H(l) 0.04 -4.00 2.51; H(l) -0.58 5.45 2.58"}, "notes": ["Some of the clean face's values are from a cell of another width."], "run_times": ["a search for a fragment's layers with the learned potential PET-MAD (244 atoms): 4,527 s on 16 vCPUs (AMD EPYC).", "anneals by molecular dynamics, and relaxations with a learned potential, and not DFT (132 atoms): 118 s on one shared H100.", "relaxations with a learned potential, and not DFT, 2 runs (132 to 138 atoms): 2 s each on one shared H100.", "rev-vdW-DF2 relaxation of a slab in our DFT code, 8 runs (132 to 138 atoms): 394 to 1,303 s each on 16 vCPUs (AMD EPYC, Intel Xeon).", "rev-vdW-DF2 single point on a slab in our DFT code, with a search for lower electronic states, 4 runs (132 to 138 atoms): 70 to 1,023 s each on 16 vCPUs (AMD EPYC, Intel Xeon).", "a search for a fragment's poses with the learned potential PET-MAD (106 atoms): 143 s on 16 vCPUs (AMD EPYC).", "a search for a fragment's poses among spectators with the learned potential PET-MAD (138 atoms): 487 s on 16 vCPUs (AMD EPYC).", "r²SCAN+rVV10 single point on a slab in our DFT code, with a search for lower electronic states, 2 runs (132 to 138 atoms): 1,118 to 1,544 s each on 16 vCPUs (Intel Xeon).", "optB88-vdW single point on a slab in our DFT code, with a search for lower electronic states, 2 runs (132 to 138 atoms): 133 to 393 s each on 16 vCPUs (AMD EPYC, Intel Xeon).", "RPBE single point on a slab in our DFT code, with a search for lower electronic states, 2 runs (132 to 138 atoms): 130 to 273 s each on 16 vCPUs (Intel Xeon).", "rev-vdW-DF2 force constants of an adsorbate by finite differences in our DFT code (138 atoms): 1,689 s on 16 vCPUs (Intel Xeon)."]}